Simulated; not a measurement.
{"formula": "Cu2TiTe3", "space_group": "C2/m", "property": "point defect", "of": {"defect": "Eu on Cu's site", "site": ["Cu", "4i", 0.2852, 0, 0.575]}, "method": {"name": "r²SCAN supercell at one k-point, searched from several starting structures in PBEsol, corrected for its size, and set against HSE06's band edges", "program": "VASP 6.6.1, with our DFT code for the band edges and the permittivity, and pydefect 0.10.1 for the correction", "known_error": "Levels of a 4f shell weren't checked against measurement, but in r²SCAN Eu's lay 1.1 and 2.9 eV nearer the valence band, in two crystals, than an empirical model of spectra puts them; formation energies were 0.5 eV off for Schottky and Frenkel pairs, nearly all in halides, and a like calculation of neutral oxygen vacancies was 0.8 eV off; those tests had no host whose gap r²SCAN closes."}, "notes": ["Where Eu has a partly filled d or f shell, its levels are less sure, since r²SCAN misplaces such a shell. Spin–orbit coupling is left out, though it is strong in the f shell of Eu. No run was made at a negative charge, since the search stops where PBEsol shows no level of the defect's own for more electrons, so such a state isn't ruled out.", "The remaining notes are on the crystal's structure and ground state.", "r²SCAN puts Cu's and Ag's filled d levels too high, so such a compound's gap is typically 0.6 to 1.1 eV too narrow, and can close."], "caution": "Some of these results are doubtful; see the notes after them.", "structure": {"cell": {"a": 19.987, "b": 4.003, "c": 7.179, "beta": 97.69}, "sites": [["Cu", "4i", 0.0456, 0, 0.1521], ["Cu", "4i", 0.2852, 0, 0.575], ["Ti", "4i", 0.3537, 0, 0.9393], ["Te", "4i", 0.0859, 0, 0.8317], ["Te", "4i", 0.2481, 0, 0.2117], ["Te", "4i", 0.4158, 0, 0.6369]], "relaxed_in": "r²SCAN", "starting_structure": "a measured one from the Crystallography Open Database"}, "values": {"host_band_gap_eV": 0.4, "stable_charges": [1, 0], "further_charges_may_be_stable": true, "transition_levels": [{"charges": "+1/0", "above_valence_band_eV": 0.38, "below_conduction_band_eV": 0.02}], "formation_energy_with_fermi_level_at_valence_band_top_eV": {"+2": 1.89, "+1": 1.66, "0": 2.04}, "formation_energy_with_fermi_level_in_mid_gap_eV": 1.86, "growth_for_these_energies": {"favours_the_defect": "most", "chemical_potentials_from_elements_at_0_K_eV": {"Eu": -3.47, "Cu": 0.0}, "in_equilibrium_with": ["elemental Cu", "solid TiTe₂ from the Materials Project", "solid EuTe from the Materials Project"]}, "unpaired_electrons": {"+1": 7, "0": 8}}, "ground_state": {"method": "r²SCAN", "program": "our DFT code", "energy_above_hull_meV_per_atom": 0, "magnetic_order": "none"}, "notes_on_the_results": {"notes": ["Charges from +2 to 0 were calculated, in a supercell of 48 atoms whose images lie 10.8 Å apart. There, at one mean-value k-point, away from Γ, VASP relaxed twelve defect structures with PBEsol, and then, with r²SCAN, the best at each charge that the defect held. A relaxation stops, often at its first step in the second functional, once it is predicted to gain under 4 meV more in the first or 8 meV in the second, and that gain is counted. One that runs out of steps may have up to 50 meV left. The size correction (after Kumagai and Oba) uses a static permittivity of 14 to 35 by axis, from our DFT code's perturbation theory with r²SCAN. That functional gives this crystal next to no gap, so the permittivity is a rough one, from a coarse k-mesh that avoids the points of high symmetry. Of two sites it is on the one that is lowest at a charge of +2, by 0.26 eV in PBEsol. Its other charges were started only there, and on another site its levels may differ.", "Aligned by the mean electrostatic potential, HSE06's valence-band top lies 0.25 eV below r²SCAN's, and its conduction-band bottom 0.11 eV above r²SCAN's, whose gap is 0.04 eV with the supercell's settings. Since its bands meet or nearly do, r²SCAN's edges needn't be the same states as HSE06's, so whatever rests on them is rough. Spin–orbit coupling is left out, and may narrow that gap by up to a few tenths of an eV. Unless it is said below, a deep level stays put while those edges move, so its depth changes by that edge's shift.", "At a charge of +1, with seven unpaired electrons and 93% of the atoms' spin on one Eu, it has 3 Cu at 2.90 to 3.37 Å and 6 Te at 2.92 to 3.33 Å, where Cu had 4 Te at 2.59 to 2.66 Å, 2 Cu at 2.60 Å and 1 Ti at 2.79 Å (of which 1 Cu is now 4.48 Å away, 1 Ti is now 3.89 Å away and 1 Te is now 4.75 Å away), and lies 2.2 Å off the site. At a charge of 0, with eight unpaired electrons and 77% of the atoms' spin on one Eu, it has 3 Cu at 2.92 to 3.35 Å and 6 Te at 2.92 to 3.34 Å, where Cu had 4 Te at 2.59 to 2.66 Å, 2 Cu at 2.60 Å and 1 Ti at 2.79 Å (of which 1 Cu is now 4.46 Å away, 1 Ti is now 3.93 Å away and 1 Te is now 4.80 Å away), and lies 2.2 Å off the site.", "At a charge of +2, where it isn't stable, the last carriers may be the band's own, which only so small a cell holds near the defect. Each charge's spin was set by Hund's rule. At a charge of +1 and 0 it has moved so far that it is really an interstitial beside a vacancy. Only the nearest neighbours are listed, so longer bonds may be left out.", "The remaining notes are on the crystal's structure and ground state.", "Spin–orbit coupling takes the ground state's density of states at the Fermi level from 0.03 to 0.06 per eV per atom."]}, "run_times": {"this_property": ["Our DFT code, r²SCAN single point (12 atoms, 36 k-points): 7 s on 4 vCPUs (Intel Xeon 6975P-C).", "Our DFT code, HSE06 single point with band energies, 4 runs (12 atoms, 64 k-points): from 3.5 min (bands at 11 k-points) to 7.4 min (bands at 9 k-points) on 16 vCPUs, summing to 22 min.", "Our DFT code, HSE06 single point (12 atoms, 64 k-points): 2.6 min on 16 vCPUs (AMD EPYC).", "Our DFT code, r²SCAN single point with band energies (12 atoms, 80 k-points, bands at 4 k-points): 19 s on 4 vCPUs (AMD EPYC).", "Our DFT code, r²SCAN DFPT permittivity and Born charges with their ground state (12 atoms, 36 k-points): 3.2 min on 16 vCPUs (AMD EPYC).", "Our DFT code, r²SCAN DFPT Γ-point phonons with their ground state (12 atoms, 36 k-points): 15 min on 16 vCPUs (AMD EPYC).", "pydefect, finite-size charge corrections, 9 runs: 2 to 3 s each on 4 vCPUs, summing to 24 s.", "Its runs, timed or not, include those on the perfect crystal, and any on an element, but not those behind its hull of competing phases."]}}